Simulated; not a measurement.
{"formula": "Rb2TcBr2Cl4", "space_group": "I4/mmm", "property": "magnetic ordering temperature, exchange couplings and magnons", "method": {"name": "r²SCAN+rVV10 fit to collinear orders' energies, with a classical Monte Carlo", "program": "The DFT code and UppASD 6.0.2", "known_error": "On insulators in our tests, it came within a quarter of the measured ordering temperature for 8 of 17, and was mostly too high."}, "notes": ["The couplings are from the energies of collinear orders, with the relaxed crystal held. 10 runs were made, in cells of up to 36 atoms. The k-meshes have 12 to 36 points.", "The magnons are from linear spin-wave theory without anisotropy.", "The Curie–Weiss temperature is much rougher than an ordering temperature, and can have the wrong sign where couplings compete.", "A coupling's neighbours are the number of such pairs that an atom of its first site has, on average.", "With the same couplings, quantum spins S would have mean-field and Curie–Weiss temperatures (S + 1)/S times as large as these classical ones.", "The remaining notes are on the crystal's structure and ground state.", "Without a U, the gap in r²SCAN+rVV10 of a compound with moments on an open d shell can be several times too narrow.", "r²SCAN+rVV10 can choose the wrong magnetic order, or give one to a crystal that really has none."], "structure": {"cell": {"a": 7.131, "c": 10.01}, "sites": [["Rb", "4d", 0, 0.5, 0.25], ["Tc", "2a", 0, 0, 0], ["Br", "4e", 0, 0, 0.2514], ["Cl", "8h", 0.2343, 0.2343, 0]], "relaxed_in": "r²SCAN+rVV10", "starting_structure": "a calculated one from the Alexandria database"}, "values": {"neel_temperature_K": 25, "mean_field_temperature_K": 36, "curie_weiss_temperature_K": -63, "model_keeps_the_order": true, "magnon_bandwidth_meV": 8.5, "fastest_magnon_speed_km_per_s": 6.5, "slowest_magnon_speed_km_per_s": 3.1, "mean_spins_with_what_they_induce_μB": {"Tc": 3.0}, "chief_couplings": [{"pair": "Tc–Tc", "distance_Å": 7.1, "neighbours": 8, "spins": "opposed", "J_meV": -1.6}, {"pair": "Tc–Tc", "distance_Å": 7.13, "neighbours": 4, "spins": "parallel", "J_meV": -0.88}]}, "ground_state": {"method": "r²SCAN+rVV10", "program": "dft", "energy_above_hull_meV_per_atom": 4, "magnetic_order": "antiferromagnetic"}, "notes_on_the_results": {"notes": ["They are fitted to E = −Σ J e·e over pairs of unit vectors, so a positive J favours parallel spins. There are 2 couplings, out to 7.1 Å, which take in those of longer bonds. The fit misses the energies by 0.03 meV per spin, where those energies span 13 meV per spin.", "All of one atom's couplings add up to: Tc +9.32 meV. In such a sum each counts as positive where it favours this order. In the model, parallel spins lie 13 meV per spin above this order, with the structure held.", "In the model this order is stable against every small turn, so no spiral, canting or other order lies lower."]}, "run_times": {"this_property": ["r²SCAN+rVV10 single point, 2 runs (18 atoms, 36 k-points, spin-polarised): 32 to 38 s each on 4 vCPUs (Intel Xeon).", "r²SCAN+rVV10 single point, 8 runs (spin-polarised): from 9 s (18 atoms, 32 k-points) to 47 s (36 atoms, 12 k-points) on 16 vCPUs (Intel Xeon), summing to 2.5 min.", "UppASD, classical Heisenberg Monte Carlo temperature scan with the model's ground state and spin waves (2 spins and 12 couplings per cell, supercells of some thousands of spins): 19 s on 16 vCPUs (AMD EPYC).", "Together these used 49 vCPU-minutes."]}}